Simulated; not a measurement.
{"formula": "MgGa2Te4", "space_group": "I-42m", "property": "second-order optical susceptibility", "method": {"name": "r²SCAN perturbation theory to third order, for the electrons at low frequency with the ions held, on the structure from r²SCAN+rVV10", "program": "The DFT code, with our own scripts for the figures over directions", "known_error": "In our tests on CdTe, ZnGeP₂, GaAs and ZnO, whose gaps in r²SCAN are under 1.5 eV, the largest entries were 1.2, 1.2, 1.35 and 3.2 times those measured with infrared light (ZnO's by Zu et al., arXiv:2304.14532), and a smaller entry was far rougher."}, "notes": ["The response has local fields but no excitons, and keeps r²SCAN's own gap, which is about 1.0 eV on its k-mesh, though a mesh can miss the band edges.", "d is half of χ⁽²⁾, in Voigt's notation with x, y and z along a, b and c. Symmetry, and Kleinman's at low frequency, gives the entries that aren't listed, and all change sign in the inverted crystal.", "A powder's d is Kurtz and Perry's root mean square over orientations, which ignores phase matching. The largest d is a size, without its sign.", "A direction in square brackets is a lattice vector's.", "The values leave out spin–orbit coupling.", "The remaining notes are on the crystal's structure and ground state.", "Without spin–orbit coupling, a narrow gap in r²SCAN+rVV10 of a compound of Sb, Te, Hg or Tl can be too wide as well as too narrow.", "With spin–orbit coupling a gap in r²SCAN+rVV10 is usually too narrow, so it needn't be nearer the real one than the gap without."], "caution": "The crystal's structure or ground state is in some doubt; see the notes after the results.", "values": {"powder_d_pm_per_V": 56.8, "largest_d_with_pump_and_harmonic_polarised_alike_pm_per_V": 77.7, "light_polarised_for_that_d": "along [221]", "d_pm_per_V": {"d14": -67.3}, "refractive_indices_for_light_polarised": {"across c": 2.869, "along c": 2.762}, "miller_ratio_pm_per_V": 0.163}, "structure": {"cell": {"a": 5.957, "c": 12.484}, "sites": [["Mg", "2a", 0, 0, 0], ["Ga", "4d", 0, 0.5, 0.25], ["Te", "8i", 0.2255, 0.2255, 0.3773]], "relaxed_in": "r²SCAN+rVV10", "starting_structure": "a calculated one from the Alexandria database"}, "ground_state": {"method": "r²SCAN+rVV10", "program": "dft", "energy_above_hull_meV_per_atom": 19, "magnetic_order": "none"}, "notes_on_the_results": {"notes": ["Miller's ratio is the powder's d over the cube of the mean linear susceptibility. The run bounds its own numerical error at 0.05 pm/V in an entry of d.", "The remaining notes are on the crystal's structure and ground state.", "The crystal lies 19 meV per atom above another structure of this formula, one built by analogy with a form of ZnGa₂Te₄, in space group I-4."]}, "run_times": {"this_property": ["r²SCAN DFPT Raman tensors and χ⁽²⁾ with their ground state (7 atoms, 4×4×4 k-mesh, 9×9×9 k-mesh for the density and further k-points of its own for the field's response): 12 min on 16 vCPUs (Intel Xeon)."]}}